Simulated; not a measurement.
{"formula": "Ba2VO4", "space_group": "P2_1/c", "property": "surface energy and band edges", "of": {"face": "(0 1 0)", "termination": "half a plane of Ba2O2, with Ba at 1.22 Å beneath it as cut"}, "method": {"name": "r²SCAN+U (U = 1 eV on V) on a slab", "program": "dft", "known_error": "Magnets with a gap are untested, and on ten faces of other crystals ionisation energies were on average 0.8 eV too low in r²SCAN and 0.4 eV off in HSE06, and up to 1.7 and 1.1 too low. No slab in those tests had a U."}, "notes": ["The slab was started in the crystal's magnetic order, and no other was tried at the face.", "The moments are sizes, for each element's outermost atoms, however deep those lie. Each is within a sphere whose radius is about 0.4 of its atom's shortest bond, so a change in that bond at the face changes the value by that alone.", "The cut leaves half of one plane on each side, and a face that ends in a whole plane can have very different values.", "The cut breaks 22.2 Ba–O (2.59 to 2.99 Å) bonds per nm², for the two new faces together.", "The slab is bare and stoichiometric. A learned potential (PET-OMat) chose its cut and starting positions, from which r²SCAN+U relaxed it, with its middle held. A reconstruction may have been missed.", "The remaining notes are on the crystal's structure and ground state.", "r²SCAN+U can choose the wrong magnetic order, or give one to a crystal that really has none.", "A U can give moments to a compound with one d electron that really has none, as it does the metal SrVO₃, and VO₂, whose ions really pair."], "caution": "Some of these results are doubtful; see the notes after them.", "structure": {"cell": {"a": 6.128, "b": 7.69, "c": 11.645, "beta": 117.86}, "sites": [["Ba", "4e", 0.0266, 0.0043, 0.3029], ["Ba", "4e", 0.3154, 0.6564, 0.575], ["V", "4e", 0.3401, 0.2193, 0.5816], ["O", "4e", 0.142, 0.178, 0.1352], ["O", "4e", 0.2468, 0.174, 0.9268], ["O", "4e", 0.2904, 0.5078, 0.0824], ["O", "4e", 0.3357, 0.7405, 0.3313]], "relaxed_in": "r²SCAN+U (U = 1 eV on V)", "starting_structure": "a calculated one from the Materials Project", "slab": {"atoms": 84, "thickness_A": 23.1, "surface_cell": {"a": 6.13, "b": 10.32, "gamma": 93.8}}}, "values": {"surface_energy_J_per_m2": 0.67, "ionisation_energy_eV": 1.4, "electron_affinity_eV": 0.38, "tensile_surface_stress_averaged_over_directions_N_per_m": 0.0, "outer_atoms_move_out_from_slab_middle_A": {"Ba": -0.17, "O": -0.32}, "moment_within_spheres_of_topmost_atoms_μB": {"V": 0.68}, "their_moment_within_spheres_in_the_crystal_μB": {"V": 0.69}}, "ground_state": {"method": "r²SCAN+U", "program": "dft", "energy_above_hull_meV_per_atom": 0, "magnetic_order": "ferromagnetic", "kind_of_order_is_decided_in_this_method": false}, "notes_on_the_results": {"notes": ["The ionisation energy lies outside the usual range, so it may be wrong.", "A calculation of the band edges in HSE06 failed.", "In the slab's middle, the orbitals that have a U started from the crystal's own filling. Near its faces they went on from a thinner slab's, which had started from that too. The free atoms were slightly shaken. Some or all of the outer V ions ended in another filling than the crystal's. The outer ions' other fillings weren't searched, and one may lie lower.", "The remaining notes are on the crystal's structure and ground state.", "The lowest calculated mixture of competing phases rests on the fitted energy of V, with which that metal's compounds are usually off by 0.1 eV for each of its atoms, and seldom by over 0.3. Alloys and other metal-rich compounds of V are left out in r²SCAN+U, and one of them might lower the mixture.", "The magnetic order is undecided, since the lowest states are too close to rank with confidence.", "The gap depends on the order: in r²SCAN+U and on the same k-points, another state, with opposed spins and no net moment, has a gap that is 0.11 eV wider."]}, "run_times": {"this_property": ["The learned potential PET-OMat, first guess at the structure, which DFT may not use (28 atoms): 10 s on 4 vCPUs (Intel Xeon).", "The learned potential PET-OMat, screening and relaxations of candidate slabs, 4 runs: from 1.8 min (at most 96 atoms, 1 face) to 7.1 min (at most 96 atoms, 12 faces) on 16 vCPUs, summing to 16 min.", "r²SCAN+U relaxation in a fixed cell, 9 runs (spin-polarised): from 4.2 min (28 atoms, 32 k-points, 5 steps) to 62 min (84 atoms, 12 k-points, cell with vacuum, 7 steps) on 16 vCPUs (AMD EPYC), summing to 2.7 h.", "r²SCAN+U relaxation in a fixed cell (84 atoms, 12 k-points, spin-polarised, cell with vacuum, 7 steps): 37 min on 32 vCPUs (AMD EPYC).", "r²SCAN+U single point, 12 runs (spin-polarised): from 31 s (28 atoms, 36 k-points) to 21 min (84 atoms, 15 k-points, cell with vacuum) on 16 vCPUs (AMD EPYC), summing to 56 min.", "r²SCAN+U single point (84 atoms, 20 k-points, spin-polarised, cell with vacuum): 9.6 min on 32 vCPUs (AMD EPYC).", "r²SCAN+U single point with band energies, 2 runs (84 atoms, spin-polarised, cell with vacuum): 21 min (15 k-points, bands at 17 k-points) and 24 min (20 k-points, bands at 20 k-points) on 32 vCPUs (Intel Xeon).", "r²SCAN+U single point with band energies (28 atoms, 18 k-points, bands at 1 k-point, spin-polarised): 25 s on 16 vCPUs (AMD EPYC).", "HSE06 single point with band energies (28 atoms, 18 k-points, bands at 3 k-points, spin-polarised): 6.2 min on 16 vCPUs (AMD EPYC).", "HSE06 single point, unfinished, 2 runs (56 atoms, spin-polarised, cell with vacuum): 10 h (9 k-points) and 10 h (6 k-points) on 16 vCPUs (AMD EPYC).", "Together these used 432 vCPU-hours.", "These runs were for 3 cuts of its faces together."]}}